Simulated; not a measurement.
{"material": "LiRuSn4", "space_group": "I4/mcm (140)", "method": "Plane-wave PAW DFT in our DFT code, on a perfect, fully ordered crystal, which may really be disordered, or stable only at another pressure or temperature. The main method, r²SCAN, relaxed it at 0 K within its space group, and searched its primitive cell for a lower electronic or magnetic state. Its Fermi surface is in r²SCAN, PBEsol, LAK (the meta-GGA of Lebeda, Aschebrock and Kümmel), HSE06 and r²SCAN with spin–orbit coupling, all from that structure and any moments, with no further search. Spin–orbit coupling is left out unless it's named. The interpolated bands were cut into sheets at a row of energies, for a thermal mean at 295 K, and Chambers's formula was summed over the electrons' semiclassical orbits on them, without magnetic breakdown. Except in any section on phonons, the scattering isn't calculated. Every state is assumed to have either the same mean free path λ or the same relaxation time, whose size then cancels from the weak-field Hall coefficient. In r²SCAN, PBEsol, LAK, HSE06 and r²SCAN with spin–orbit coupling the sheets are the program's coarser ones, since the run with the usual ones failed. The Hall tensors for assumed scattering in r²SCAN, PBEsol, LAK, HSE06 and r²SCAN with spin–orbit coupling, at 295 K, and any bands' parts of them, come instead from further runs, in which our own code summed the weak-field limit of Chambers's formula over the sheets' triangles, with no orbits. Those sheets were cut at the usual accuracy, though in r²SCAN, PBEsol, LAK, HSE06 and r²SCAN with spin–orbit coupling without the program's optional refinement.", "definitions": "The Hall tensor R is that of E = (R B) × J, and is negative for electrons. Its mean is a third of its trace. The Hall density is 1/|eR|, from that mean, and counts the carriers only for a single round pocket. ρλ is the resistivity times an equal path, and its mean is that of the mean conductivity. The Hall mobility is the size of the mean R over the mean resistivity, so in an anisotropic metal it mixes directions. It's left out where the anisotropy is extreme, or puts it above the mobility for every choice of axes. The ballistic conductance is per area of the named plane. x lies along a, y in the plane of a and b, and z at right angles to both.", "tests": "Our tests, as shares of a Hall tensor's largest component (or of 0.5e-10 m³/C, if that is more), for assumed scattering: in the main method, finer meshes and sheets moved about 4,000 metals' tensors at 0 K by a median 0.3%, about one in 100 by over 10%, and the worst by 56%. Our own sum over the triangles stands in for the orbits where the usual sheets failed, where ρλ differs over tenfold between directions, or where the tensors at 0 and 295 K lie very far apart. In PBEsol, VASP with BoltzTraP2 repeated 131 cells of up to 8 atoms within a median 2.5% for equal paths and 5% for equal times, though a tenth were over about 20% off, and the worst 73%. The finer settings moved the mean transverse magnetoresistance at 100 T nm by a median 0.3% of itself and up to 20%, where it's over 0.001%. HSE06's k-mesh is twice as coarse as the others', and neither it nor the phonons' meshes were tested.", "lab_check": "Our Hall coefficients missed their lab check, which was fixed beforehand for equal paths. In 15 nonmagnetic compounds at room temperature, two of them silicides and none an aluminide, the main method's differed from the measured ones by a median 59%, with one sign wrong, and 5 of 14 elements' signs were wrong too. For equal times the compounds' differed by 57%, with no sign wrong. With the phonons' own scattering they differed by 39%, with no sign wrong, in the 14 that gave a value. Most of the measurements are of films or were read off figures, and three doubtful ones were left out. Other studies of three of our worst misses, which we looked for only afterwards, differ from those used by up to tenfold and lie nearer to ours, so these figures may overstate our errors up to twofold.", "series": ["Crystals in I4/mcm with 2 Li, 8 Sn and 2 X in the primitive cell: Hall coefficients"], "doubts": ["Some of these results are doubtful; see the notes after them."], "with_the_phonons'_scattering": "Its phonons weren't calculated, so its stability is unchecked too.", "Hall_coefficient_at_295_K_for_assumed_scattering_1e-10_m3_C": {"r²SCAN": {"equal_mean_free_paths": {"field along a": 6.81, "field along c": 15.9, "mean": 9.84}, "equal_relaxation_times": {"field along a": 5.34, "field along c": 14.0, "mean": 8.22}}, "PBEsol": {"equal_mean_free_paths": {"field along a": 6.75, "field along c": 14.8, "mean": 9.43}, "equal_relaxation_times": {"field along a": 5.19, "field along c": 13.8, "mean": 8.05}}, "LAK": {"equal_mean_free_paths": {"field along a": 6.79, "field along c": 16.5, "mean": 10.0}, "equal_relaxation_times": {"field along a": 5.47, "field along c": 12.6, "mean": 7.86}}, "HSE06": {"equal_mean_free_paths": {"field along a": 6.52, "field along c": 16.5, "mean": 9.85}, "equal_relaxation_times": {"field along a": 4.91, "field along c": 14.3, "mean": 8.03}}, "r²SCAN with spin–orbit coupling": {"equal_mean_free_paths": {"field along a": 7.13, "field along c": 14.9, "mean": 9.72}, "equal_relaxation_times": {"field along a": 5.29, "field along c": 13.2, "mean": 7.93}}}, "its_mean_for_equal_paths": {"sign": "All 5 methods with a value have it positive, though they share that assumption.", "range_across_methods_1e-10_m3_C": 0.57, "as_percent_of_their_mean_size": 5.8}, "from_that_mean": {"r²SCAN": {"sign": "as of holes", "Hall_density_1e22_per_cm3": 0.634, "Hall_density_per_atom": 0.131, "Hall_mobility_for_each_nm_of_path_cm2_V_s": 4.76}, "PBEsol": {"sign": "as of holes", "Hall_density_1e22_per_cm3": 0.662, "Hall_density_per_atom": 0.137, "Hall_mobility_for_each_nm_of_path_cm2_V_s": 4.67}, "LAK": {"sign": "as of holes", "Hall_density_1e22_per_cm3": 0.622, "Hall_density_per_atom": 0.129, "Hall_mobility_for_each_nm_of_path_cm2_V_s": 4.69}, "HSE06": {"sign": "as of holes", "Hall_density_1e22_per_cm3": 0.634, "Hall_density_per_atom": 0.131, "Hall_mobility_for_each_nm_of_path_cm2_V_s": 4.74}, "r²SCAN with spin–orbit coupling": {"sign": "as of holes", "Hall_density_1e22_per_cm3": 0.642, "Hall_density_per_atom": 0.133, "Hall_mobility_for_each_nm_of_path_cm2_V_s": 4.54}}, "by_band_in_r²SCAN_for_equal_paths": {"about": "The bands near the Fermi level, upwards in energy, but for those with next to no part. Two that a screw axis sticks together on a face of the zone count as one.", "bands": [{"percent_of_the_conductivity": 0.1, "part_of_the_mean_Hall_coefficient_1e-10_m3_C": 0.063}, {"percent_of_the_conductivity": 52.9, "part_of_the_mean_Hall_coefficient_1e-10_m3_C": 12.9}, {"percent_of_the_conductivity": 47.0, "part_of_the_mean_Hall_coefficient_1e-10_m3_C": -3.07}]}, "magnetoresistance": {"about": "The rise of the resistivity in a field, in % and to no finer than 0.001, for equal paths. It depends only on the field times the path. A mean is over fields and currents along x, y and z. These values have no lab check.", "transverse_mean": {"r²SCAN": {"100 T nm": 2.5, "1000 T nm": 63.0}, "PBEsol": {"100 T nm": 2.5, "1000 T nm": 62.0}, "LAK": {"100 T nm": 2.4, "1000 T nm": 65.0}, "HSE06": {"100 T nm": 2.3, "1000 T nm": 62.0}, "r²SCAN with spin–orbit coupling": {"100 T nm": 2.2, "1000 T nm": 64.0}}, "longitudinal_mean": {"r²SCAN": {"100 T nm": 0.99, "1000 T nm": 21.0}, "PBEsol": {"100 T nm": 1.0, "1000 T nm": 22.0}, "LAK": {"100 T nm": 0.99, "1000 T nm": 21.0}, "HSE06": {"100 T nm": 0.92, "1000 T nm": 21.0}, "r²SCAN with spin–orbit coupling": {"100 T nm": 0.8, "1000 T nm": 20.0}}, "in_r²SCAN_at_100_T_nm": {"field along x": {"current along x": 1.4, "current along y": 3.4, "current along z": 1.8}, "field along y": {"current along x": 3.4, "current along y": 1.4, "current along z": 1.8}, "field along z": {"current along x": 2.2, "current along y": 2.2, "current along z": 0.2}}}, "Fermi_surface": {"r²SCAN": {"rho_lambda_1e-16_ohm_m2": {"along a": 28.5, "along c": 13.3, "mean": 20.7}, "mean_speed_1e5_m_s": 5.75, "ballistic_conductance_1e15_S_m2": {"(001)": 0.462, "(100)": 0.283, "(110)": 0.276, "(101)": 0.364, "(111)": 0.334}}, "PBEsol": {"rho_lambda_1e-16_ohm_m2": {"along a": 27.2, "along c": 13.4, "mean": 20.2}, "mean_speed_1e5_m_s": 5.58, "ballistic_conductance_1e15_S_m2": {"(001)": 0.465, "(100)": 0.296, "(110)": 0.29, "(101)": 0.371, "(111)": 0.343}}, "LAK": {"rho_lambda_1e-16_ohm_m2": {"along a": 30.3, "along c": 13.5, "mean": 21.4}, "mean_speed_1e5_m_s": 5.71, "ballistic_conductance_1e15_S_m2": {"(001)": 0.453, "(100)": 0.268, "(110)": 0.26, "(101)": 0.352, "(111)": 0.321}}, "HSE06": {"rho_lambda_1e-16_ohm_m2": {"along a": 28.6, "along c": 13.4, "mean": 20.8}, "mean_speed_1e5_m_s": 6.52, "ballistic_conductance_1e15_S_m2": {"(001)": 0.457, "(100)": 0.282, "(110)": 0.273, "(101)": 0.364, "(111)": 0.331}}, "r²SCAN with spin–orbit coupling": {"rho_lambda_1e-16_ohm_m2": {"along a": 30.3, "along c": 13.5, "mean": 21.4}, "mean_speed_1e5_m_s": 5.43, "ballistic_conductance_1e15_S_m2": {"(001)": 0.454, "(100)": 0.269, "(110)": 0.263, "(101)": 0.35, "(111)": 0.32}}}, "at_0_K": {"Hall_coefficient_1e-10_m3_C": {"r²SCAN": {"equal_mean_free_paths": {"field along a": 7.0, "field along c": 16.0, "mean": 10.0}, "equal_relaxation_times": {"field along a": 5.33, "field along c": 14.3, "mean": 8.31}}}, "largest_change_of_a_component_with_finer_meshes_and_sheets_in_r²SCAN": {"equal_mean_free_paths": {"1e-10_m3_C": 0.031, "percent_of_the_largest_component": 0.2}, "equal_relaxation_times": {"1e-10_m3_C": 0.027, "percent_of_the_largest_component": 0.2}}}, "copper_calculated_likewise": {"Hall_coefficient_at_295_K_1e-10_m3_C": {"with_the_phonons'_scattering": {"r²SCAN": -0.399, "PBEsol": -0.389, "RPBE": -0.477}, "equal_mean_free_paths": {"r²SCAN": -0.357, "PBEsol": -0.358, "LAK": -0.35, "HSE06": -0.375}, "equal_relaxation_times": {"r²SCAN": -0.452, "PBEsol": -0.453, "LAK": -0.444, "HSE06": -0.472}}, "transverse_magnetoresistance_at_100_T_nm_percent": {"r²SCAN": 0.027, "PBEsol": 0.027, "LAK": 0.027, "HSE06": 0.028}}, "structure_in_r²SCAN": {"conventional_cell": {"lengths_A": [6.6694, 6.6694, 11.1739], "angles_deg": [90.0, 90.0, 90.0]}, "primitive_vectors_A": [[-3.3347, 3.3347, 5.5869], [3.3347, -3.3347, 5.5869], [3.3347, 3.3347, -5.5869]], "fractional_sites": [["Li", 0.0, 0.0, 0.0], ["Li", 0.5, 0.5, 0.0], ["Ru", 0.25, 0.25, 0.0], ["Ru", 0.75, 0.75, 0.0], ["Sn", 0.7974, 0.2974, 0.8188], ["Sn", 0.4786, 0.9786, 0.1812], ["Sn", 0.2974, 0.4786, 0.5], ["Sn", 0.9786, 0.7974, 0.5], ["Sn", 0.0214, 0.2026, 0.5], ["Sn", 0.7026, 0.5214, 0.5], ["Sn", 0.5214, 0.0214, 0.8188], ["Sn", 0.2026, 0.7026, 0.1812]]}, "notes_on_the_results": {"doubts": ["In HSE06 the program warned of a possible lower state, with a gap or unpaired spins, though true metals can get that warning too. None was searched for.", "In r²SCAN its ρλ differs 2.1-fold between directions, so a polycrystal's Hall coefficient can lie far from this mean."]}, "run_times": ["r²SCAN relaxation of the crystal, with a search for lower electronic states, in our DFT code (12 atoms): 965 s on 32 vCPUs (Intel Xeon).", "r²SCAN Fermi sheets at 295 K, with their orbits in a magnetic field, in our DFT code, in which at least one calculation stopped for want of memory: 60 s on 16 vCPUs (AMD EPYC).", "r²SCAN Fermi sheets at 295 K, with their orbits in a magnetic field, in our DFT code (12 atoms): 126 s on 16 vCPUs (Intel Xeon).", "r²SCAN Fermi sheets at 0 K, with their orbits in a magnetic field, in our DFT code, 2 runs (12 atoms): 62 to 72 s each on 16 vCPUs (AMD EPYC, Intel Xeon).", "PBEsol Fermi sheets at 295 K, with their orbits in a magnetic field, in our DFT code, in which at least one calculation stopped for want of memory: 60 s on 16 vCPUs (AMD EPYC).", "PBEsol Fermi sheets at 295 K, with their orbits in a magnetic field, in our DFT code (12 atoms): 60 s on 16 vCPUs (Intel Xeon).", "LAK Fermi sheets at 295 K, with their orbits in a magnetic field, in our DFT code, in which at least one calculation stopped for want of memory: 94 s on 16 vCPUs (Intel Xeon).", "LAK Fermi sheets at 295 K, with their orbits in a magnetic field, in our DFT code (12 atoms): 77 s on 16 vCPUs (Intel Xeon).", "HSE06 Fermi sheets at 295 K, with their orbits in a magnetic field, in our DFT code, in which at least one calculation stopped for want of memory: 179 s on 16 vCPUs (AMD EPYC).", "HSE06 Fermi sheets at 295 K, with their orbits in a magnetic field, in our DFT code (12 atoms): 102 s on 16 vCPUs (Intel Xeon).", "r²SCAN with spin–orbit coupling Fermi sheets at 295 K, with their orbits in a magnetic field, in our DFT code, in which at least one calculation stopped for want of memory: 148 s on 16 vCPUs (AMD EPYC).", "r²SCAN with spin–orbit coupling Fermi sheets at 295 K, with their orbits in a magnetic field, in our DFT code (12 atoms): 163 s on 16 vCPUs (Intel Xeon).", "r²SCAN Fermi sheets at 295 K, for the sum over their triangles, in our DFT code (12 atoms): 146 s on 16 vCPUs (Intel Xeon).", "PBEsol Fermi sheets at 295 K, for the sum over their triangles, in our DFT code (12 atoms): 118 s on 16 vCPUs (Intel Xeon).", "LAK Fermi sheets at 295 K, for the sum over their triangles, in our DFT code (12 atoms): 93 s on 16 vCPUs (AMD EPYC).", "HSE06 Fermi sheets at 295 K, for the sum over their triangles, in our DFT code (12 atoms): 202 s on 16 vCPUs (AMD EPYC).", "r²SCAN with spin–orbit coupling Fermi sheets at 295 K, for the sum over their triangles, in our DFT code (12 atoms): 167 s on 16 vCPUs (AMD EPYC)."]}